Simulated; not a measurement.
{"material": "amorphous Sr₀.₈Al₀.₂O₀.₆₇N₀.₂₉ on GaAs", "family": "amorphous insulators on silicon, germanium and other cubic channels", "design": {"channel": "GaAs", "host": "Sr", "guest": "Al", "share": 0.2, "nitrogen": 0.3}, "what": "one periodic stack of amorphous Sr₀.₈Al₀.₂O₀.₆₇N₀.₂₉ and GaAs(001), with two interfaces", "formula": "Al14Ga48Sr56As40N24O53", "method": "A stack is periodic, with two abrupt interfaces on GaAs(001), and has no native oxide, interlayer, hydrogen or fixed charge. Both of the channel's faces end in Ga. The insulator has just enough extra anions to take the electrons of the faces' cut bonds. The insulator was melted and quenched between the faces by the learned potential PET-MAD, with every mass set to 25 u, under restraints that keep the channel whole, its back bonds free of anions, the anions apart and the film unpolarised. Then r²SCAN relaxed it for up to about eight steps at one k-point, with the channel's inner planes held, and lined up the two sides by the potentials at their atoms. The insulator's edges are medians over 5 cells of the glass alone, which PET-MAD quenched and r²SCAN relaxed. They are from PBE0 with 1/ε∞ of exact exchange, in one snapshot of PET-MAD's zero-point and 300 K vibrations. The channel's edges are HSE06's at r²SCAN's lattice, with the valence edge raised as spin–orbit coupling raises r²SCAN's. The code is our DFT code, but for the channel's lattice and spin–orbit shift and the glass's ε∞, which are VASP's.", "check_against_measurements": {"summary": "This method failed its check, against internal photoemission from one group on 12 channels and photoemission from seven groups on silicon. Between channels, a change in the insulator's conduction edge over the channel's valence edge was 0.68 eV off (root mean square), where 0.5 was allowed and predicting no change gives 0.70. A change of insulator was 0.69 eV off for electrons, against 0.64, and 0.87 for holes, against 0.92. Without silica, both were about twice as far off as predicting no change. Against internal photoemission, the conduction edges of insulators other than silica lay 0.5 eV too low on silicon, on average, and 0.5 eV too high on germanium. Barriers for holes were 0.7 eV too high on average, and Al₂O₃'s and HfO₂'s on silicon 0.9 to 2.3 eV too high. Nine of the alloy channels weren't compared, SiGe among them. The channel's gap, which the barrier for electrons subtracts, is unchecked, as are the density, the permittivity and the bonds.", "properties": {}}, "caveats": ["The potential feels no long-range field, and it sets where the ions near the interface end up, and so the interface's dipole. Melting eight pairs again in r²SCAN moved their mean barriers by up to 0.7 eV, and the standard errors leave that out.", "A stack has a gap if r²SCAN gives it over 0.3 eV at its one k-point. The others are averaged in, and the mean is unsound if they are the majority.", "By our own rule, a cell is partly crystallised if its cations' strongest Bragg peak is over half a perfect crystal's. Glassy ones have 0.15 to 0.4 of it, and some lie between.", "The hybrid's gaps of these glasses can miss those of real films by about 2 eV either way. Silica's is 9.9 eV against a measured 8.9 (Afanas'ev and Stesmans, 2000)."], "this_stack": {"electron_barrier_ev": null, "hole_barrier_ev": null, "r2scan_gap_at_one_k_point_ev": 0.015}, "mean_of_all_stacks": {"electron_barrier_ev": null, "hole_barrier_ev": null, "percent_with_a_gap": 10.0}, "partly_crystallised": false, "strongest_bragg_peak_of_the_cations": 0.143, "mean_atom_of_the_channel_faces": {"bonds_to_insulator_anions": 1.688, "bonds_to_insulator_cations": 0.125, "bonds_along_the_face": 0.0, "share_with_under_four_bonds": 0.438}, "largest_force_left_ev_angstrom": 0.539, "quench_ps": 13.8, "structure_from_learned_potential": {"lattice_angstrom": [[11.336, 0.0, 0.0], [0.0, 11.336, 0.0], [0.0, 0.0, 38.63]], "sites_fractional": [["Ga", 0.0656, 0.04, 0.372], ["Ga", 0.2803, 0.22, 0.375], ["Ga", 0.0171, 0.5214, 0.3658], ["Ga", 0.231, 0.7227, 0.3688], ["Ga", 0.5163, 0.024, 0.3616], ["Ga", 0.7445, 0.2301, 0.3688], ["Ga", 0.4512, 0.4591, 0.3745], ["Ga", 0.7428, 0.767, 0.3603], ["As", 0.1266, 0.3623, 0.3351], ["As", 0.3766, 0.1274, 0.3267], ["As", 0.1323, 0.8766, 0.3327], ["As", 0.3808, 0.6199, 0.3347], ["As", 0.6212, 0.3722, 0.3333], ["As", 0.8922, 0.1232, 0.3341], ["As", 0.6211, 0.8838, 0.3254], ["As", 0.8715, 0.6265, 0.3284], ["Ga", 0.0022, 0.2538, 0.2947], ["Ga", 0.2502, 0.9995, 0.2927], ["Ga", 0.0027, 0.7544, 0.2931], ["Ga", 0.2467, 0.4946, 0.2966], ["Ga", 0.5031, 0.2549, 0.2927], ["Ga", 0.7616, 0.007, 0.2932], ["Ga", 0.4965, 0.7447, 0.2932], ["Ga", 0.7438, 0.4944, 0.2933], ["As", 0.125, 0.125, 0.2568], ["As", 0.375, 0.375, 0.2568], ["As", 0.125, 0.625, 0.2568], ["As", 0.375, 0.875, 0.2568], ["As", 0.625, 0.125, 0.2568], ["As", 0.875, 0.375, 0.2568], ["As", 0.625, 0.625, 0.2568], ["As", 0.875, 0.875, 0.2568], ["Ga", 0.0, 0.0, 0.2201], ["Ga", 0.25, 0.25, 0.2201], ["Ga", 0.0, 0.5, 0.2201], ["Ga", 0.25, 0.75, 0.2201], ["Ga", 0.5, 0.0, 0.2201], ["Ga", 0.75, 0.25, 0.2201], ["Ga", 0.5, 0.5, 0.2201], ["Ga", 0.75, 0.75, 0.2201], ["As", 0.125, 0.375, 0.1834], ["As", 0.375, 0.125, 0.1834], ["As", 0.125, 0.875, 0.1834], ["As", 0.375, 0.625, 0.1834], ["As", 0.625, 0.375, 0.1834], ["As", 0.875, 0.125, 0.1834], ["As", 0.625, 0.875, 0.1834], ["As", 0.875, 0.625, 0.1834], ["Ga", 0.0, 0.25, 0.1467], ["Ga", 0.25, 0.0, 0.1467], ["Ga", 0.0, 0.75, 0.1467], ["Ga", 0.25, 0.5, 0.1467], ["Ga", 0.5, 0.25, 0.1467], ["Ga", 0.75, 0.0, 0.1467], ["Ga", 0.5, 0.75, 0.1467], ["Ga", 0.75, 0.5, 0.1467], ["As", 0.125, 0.125, 0.11], ["As", 0.375, 0.375, 0.11], ["As", 0.125, 0.625, 0.11], ["As", 0.375, 0.875, 0.11], ["As", 0.625, 0.125, 0.11], ["As", 0.875, 0.375, 0.11], ["As", 0.625, 0.625, 0.11], ["As", 0.875, 0.875, 0.11], ["Ga", 0.9972, 0.0026, 0.0729], ["Ga", 0.2501, 0.2593, 0.0728], ["Ga", 0.9929, 0.5093, 0.0721], ["Ga", 0.2438, 0.7547, 0.0735], ["Ga", 0.4957, 0.0053, 0.0748], ["Ga", 0.7558, 0.2455, 0.0719], ["Ga", 0.5062, 0.4981, 0.0707], ["Ga", 0.7491, 0.7451, 0.0731], ["As", 0.1297, 0.3926, 0.0336], ["As", 0.3737, 0.1314, 0.0364], ["As", 0.121, 0.8785, 0.0344], ["As", 0.3865, 0.648, 0.0327], ["As", 0.6376, 0.3605, 0.0275], ["As", 0.8779, 0.1238, 0.0344], ["As", 0.6188, 0.8786, 0.0375], ["As", 0.8586, 0.6176, 0.0316], ["Ga", 0.0327, 0.2368, 0.9981], ["Ga", 0.2356, 0.0261, 0.9983], ["Ga", 0.9276, 0.8088, 0.0124], ["Ga", 0.2233, 0.5655, 0.0036], ["Ga", 0.5502, 0.1809, 0.0022], ["Ga", 0.7395, 0.9899, 0.9972], ["Ga", 0.4396, 0.8396, 0.0049], ["Ga", 0.7893, 0.3997, 0.9818], ["Sr", 0.4938, 0.0965, 0.4982], ["N", 0.7601, 0.9308, 0.8313], ["Sr", 0.9083, 0.114, 0.9435], ["Al", 0.5652, 0.0129, 0.699], ["O", 0.6893, 0.0411, 0.4813], ["Sr", 0.7606, 0.4754, 0.886], ["O", 0.8747, 0.3887, 0.4786], ["O", 0.8363, 0.2876, 0.6842], ["N", 0.1223, 0.6224, 0.3871], ["Sr", 0.4436, 0.3404, 0.5484], ["Sr", 0.0936, 0.3149, 0.8702], ["Sr", 0.8798, 0.489, 0.5461], ["Sr", 0.5912, 0.2985, 0.6487], ["Sr", 0.9264, 0.0993, 0.5869], ["Sr", 0.9691, 0.0887, 0.68], ["O", 0.1665, 0.9608, 0.829], ["Sr", 0.649, 0.8871, 0.7708], ["N", 0.2331, 0.7698, 0.4994], ["Sr", 0.3439, 0.7536, 0.9249], ["O", 0.1753, 0.6443, 0.9651], ["Sr", 0.7608, 0.1842, 0.7398], ["O", 0.7325, 0.3892, 0.7649], ["O", 0.5343, 0.7129, 0.792], ["N", 0.3622, 0.3412, 0.3968], ["O", 0.5891, 0.3958, 0.8626], ["O", 0.8484, 0.7312, 0.5183], ["N", 0.5946, 0.5027, 0.6764], ["N", 0.353, 0.7686, 0.8481], ["O", 0.9839, 0.0137, 0.415], ["O", 0.0442, 0.7494, 0.4531], ["O", 0.0313, 0.1263, 0.8961], ["O", 0.2959, 0.7248, 0.7723], ["N", 0.7144, 0.9838, 0.7106], ["O", 0.0915, 0.0771, 0.4829], ["Sr", 0.201, 0.5792, 0.8101], ["Al", 0.0205, 0.6114, 0.8742], ["N", 0.5019, 0.7425, 0.4794], ["Sr", 0.3194, 0.0579, 0.6647], ["N", 0.9144, 0.5739, 0.6024], ["O", 0.2682, 0.7085, 0.6106], ["Sr", 0.7653, 0.0282, 0.4257], ["O", 0.1683, 0.4514, 0.634], ["Sr", 0.0699, 0.2866, 0.51], ["O", 0.333, 0.5418, 0.5314], ["N", 0.896, 0.15, 0.7958], ["O", 0.0521, 0.1765, 0.6305], ["Sr", 0.5099, 0.9978, 0.5885], ["N", 0.1239, 0.1177, 0.9737], ["O", 0.1505, 0.1002, 0.7228], ["Sr", 0.7676, 0.474, 0.71], ["Sr", 0.1522, 0.656, 0.6682], ["Al", 0.1993, 0.8303, 0.8544], ["N", 0.6168, 0.7802, 0.5951], ["Al", 0.0828, 0.1125, 0.4392], ["N", 0.3036, 0.2601, 0.8612], ["Sr", 0.9676, 0.0121, 0.8501], ["O", 0.6685, 0.6748, 0.8752], ["Sr", 0.7315, 0.8695, 0.655], ["Sr", 0.9119, 0.3828, 0.7986], ["N", 0.9227, 0.3173, 0.9672], ["Al", 0.9037, 0.3406, 0.4356], ["O", 0.5245, 0.9746, 0.6562], ["Sr", 0.1361, 0.8988, 0.6152], ["Sr", 0.4421, 0.5874, 0.7437], ["O", 0.925, 0.5326, 0.8446], ["N", 0.3607, 0.9312, 0.9709], ["N", 0.6169, 0.1116, 0.7879], ["Sr", 0.0525, 0.8159, 0.943], ["Sr", 0.9788, 0.7913, 0.3995], ["Al", 0.4645, 0.0843, 0.7716], ["Sr", 0.3119, 0.244, 0.7235], ["Sr", 0.2602, 0.9051, 0.7359], ["Sr", 0.2306, 0.0304, 0.5381], ["O", 0.2431, 0.5768, 0.4608], ["Sr", 0.474, 0.2762, 0.8982], ["O", 0.5353, 0.3201, 0.4883], ["Al", 0.1968, 0.7291, 0.4526], ["O", 0.4449, 0.9502, 0.3978], ["Sr", 0.8279, 0.7307, 0.8398], ["Al", 0.7448, 0.0821, 0.8153], ["Sr", 0.0089, 0.5126, 0.949], ["O", 0.9449, 0.4746, 0.4113], ["O", 0.5369, 0.5198, 0.4127], ["Sr", 0.968, 0.3781, 0.6379], ["Sr", 0.6619, 0.838, 0.5117], ["O", 0.4548, 0.0545, 0.9049], ["Sr", 0.5027, 0.5831, 0.8437], ["Sr", 0.9199, 0.6016, 0.4729], ["O", 0.3496, 0.9703, 0.464], ["O", 0.6262, 0.1177, 0.3836], ["Sr", 0.7393, 0.5135, 0.3949], ["N", 0.6155, 0.0765, 0.9698], ["Sr", 0.5248, 0.755, 0.4176], ["Sr", 0.1448, 0.5622, 0.5832], ["Al", 0.3107, 0.9631, 0.42], ["Sr", 0.1212, 0.1339, 0.7834], ["Sr", 0.4191, 0.714, 0.5622], ["Sr", 0.3812, 0.4739, 0.6499], ["N", 0.8556, 0.8868, 0.974], ["N", 0.2033, 0.0898, 0.4024], ["N", 0.4397, 0.0556, 0.7243], ["Sr", 0.5779, 0.8757, 0.8692], ["O", 0.0418, 0.2637, 0.4382], ["Sr", 0.5531, 0.2796, 0.4281], ["Al", 0.5014, 0.9852, 0.9446], ["O", 0.9059, 0.2784, 0.5515], ["Al", 0.301, 0.3163, 0.8154], ["O", 0.1887, 0.8711, 0.8994], ["O", 0.3787, 0.4528, 0.8019], ["O", 0.2247, 0.8641, 0.6746], ["O", 0.0398, 0.9451, 0.5606], ["Al", 0.3806, 0.8414, 0.492], ["N", 0.7546, 0.7573, 0.4067], ["O", 0.9325, 0.6853, 0.9058], ["O", 0.4284, 0.9175, 0.5313], ["N", 0.7735, 0.2826, 0.4138], ["O", 0.7649, 0.5084, 0.9473], ["O", 0.2452, 0.242, 0.5457], ["O", 0.2582, 0.8094, 0.4154], ["Sr", 0.2342, 0.2454, 0.6088], ["O", 0.0801, 0.5377, 0.5188], ["O", 0.9082, 0.9388, 0.6318], ["O", 0.332, 0.6223, 0.6929], ["O", 0.0844, 0.7221, 0.8469], ["N", 0.3549, 0.1952, 0.7864], ["Sr", 0.1751, 0.4357, 0.4209], ["O", 0.5504, 0.8421, 0.9312], ["Sr", 0.2222, 0.0803, 0.9172], ["O", 0.2983, 0.0303, 0.6023], ["Al", 0.2174, 0.6038, 0.5068], ["O", 0.381, 0.263, 0.6621], ["O", 0.1432, 0.351, 0.8054], ["Sr", 0.6659, 0.5706, 0.6167], ["Sr", 0.4591, 0.5286, 0.4755], ["O", 0.5772, 0.1584, 0.553], ["Sr", 0.3558, 0.0567, 0.8414], ["Sr", 0.7309, 0.7205, 0.9395], ["O", 0.5182, 0.4263, 0.6011], ["Sr", 0.5766, 0.3234, 0.8034], ["Sr", 0.7351, 0.2325, 0.5122], ["Sr", 0.0183, 0.8771, 0.5027], ["O", 0.4275, 0.9384, 0.7901], ["Sr", 0.8629, 0.781, 0.5813], ["Al", 0.3981, 0.7892, 0.8018], ["O", 0.1075, 0.5074, 0.894], ["Sr", 0.4154, 0.7737, 0.6538], ["N", 0.8501, 0.2028, 0.8285]]}, "structure_after_r2scan": {"lattice_angstrom": [[11.336, 0.0, 0.0], [0.0, 11.336, 0.0], [0.0, 0.0, 38.63]], "sites_fractional": [["Ga", 0.0656, 0.0325, 0.3733], ["Ga", 0.2834, 0.2084, 0.3772], ["Ga", 0.0162, 0.515, 0.3672], ["Ga", 0.2326, 0.7149, 0.3704], ["Ga", 0.518, 0.0161, 0.3629], ["Ga", 0.7455, 0.222, 0.3707], ["Ga", 0.4543, 0.4495, 0.3757], ["Ga", 0.7404, 0.7642, 0.3614], ["As", 0.1256, 0.3588, 0.3355], ["As", 0.3782, 0.1218, 0.3277], ["As", 0.1347, 0.8717, 0.3337], ["As", 0.3814, 0.6132, 0.3356], ["As", 0.6219, 0.3655, 0.3341], ["As", 0.8938, 0.1196, 0.3348], ["As", 0.6209, 0.8796, 0.3252], ["As", 0.8706, 0.6234, 0.3296], ["Ga", 0.0006, 0.252, 0.2949], ["Ga", 0.2494, 0.9973, 0.2933], ["Ga", 0.0019, 0.7532, 0.294], ["Ga", 0.2455, 0.493, 0.2971], ["Ga", 0.5015, 0.2523, 0.2932], ["Ga", 0.7612, 0.006, 0.2938], ["Ga", 0.4939, 0.7414, 0.2937], ["Ga", 0.7423, 0.4923, 0.2941], ["As", 0.125, 0.125, 0.2568], ["As", 0.375, 0.375, 0.2568], ["As", 0.125, 0.625, 0.2568], ["As", 0.375, 0.875, 0.2568], ["As", 0.625, 0.125, 0.2568], ["As", 0.875, 0.375, 0.2568], ["As", 0.625, 0.625, 0.2568], ["As", 0.875, 0.875, 0.2568], ["Ga", 0.0, 0.0, 0.2201], ["Ga", 0.25, 0.25, 0.2201], ["Ga", 0.0, 0.5, 0.2201], ["Ga", 0.25, 0.75, 0.2201], ["Ga", 0.5, 0.0, 0.2201], ["Ga", 0.75, 0.25, 0.2201], ["Ga", 0.5, 0.5, 0.2201], ["Ga", 0.75, 0.75, 0.2201], ["As", 0.125, 0.375, 0.1834], ["As", 0.375, 0.125, 0.1834], ["As", 0.125, 0.875, 0.1834], ["As", 0.375, 0.625, 0.1834], ["As", 0.625, 0.375, 0.1834], ["As", 0.875, 0.125, 0.1834], ["As", 0.625, 0.875, 0.1834], ["As", 0.875, 0.625, 0.1834], ["Ga", 0.0, 0.25, 0.1467], ["Ga", 0.25, 0.0, 0.1467], ["Ga", 0.0, 0.75, 0.1467], ["Ga", 0.25, 0.5, 0.1467], ["Ga", 0.5, 0.25, 0.1467], ["Ga", 0.75, 0.0, 0.1467], ["Ga", 0.5, 0.75, 0.1467], ["Ga", 0.75, 0.5, 0.1467], ["As", 0.125, 0.125, 0.11], ["As", 0.375, 0.375, 0.11], ["As", 0.125, 0.625, 0.11], ["As", 0.375, 0.875, 0.11], ["As", 0.625, 0.125, 0.11], ["As", 0.875, 0.375, 0.11], ["As", 0.625, 0.625, 0.11], ["As", 0.875, 0.875, 0.11], ["Ga", 0.9986, 0.0006, 0.0729], ["Ga", 0.2511, 0.2595, 0.0726], ["Ga", 0.9939, 0.5082, 0.0715], ["Ga", 0.2448, 0.7542, 0.0729], ["Ga", 0.4967, 0.004, 0.0746], ["Ga", 0.7569, 0.2447, 0.0714], ["Ga", 0.5057, 0.4955, 0.0694], ["Ga", 0.7493, 0.7441, 0.0732], ["As", 0.1297, 0.3892, 0.0333], ["As", 0.3743, 0.1298, 0.0364], ["As", 0.1228, 0.8778, 0.0344], ["As", 0.3874, 0.649, 0.0332], ["As", 0.6414, 0.3608, 0.0273], ["As", 0.8782, 0.1198, 0.0348], ["As", 0.6178, 0.8739, 0.0382], ["As", 0.8578, 0.6157, 0.032], ["Ga", 0.0328, 0.2315, 0.9977], ["Ga", 0.2381, 0.0244, 0.9974], ["Ga", 0.9297, 0.8063, 0.0124], ["Ga", 0.2228, 0.5658, 0.0041], ["Ga", 0.5564, 0.1791, 0.004], ["Ga", 0.7401, 0.9835, 0.9981], ["Ga", 0.435, 0.84, 0.005], ["Ga", 0.7914, 0.3926, 0.9815], ["Sr", 0.4944, 0.0786, 0.5009], ["N", 0.7649, 0.9279, 0.8293], ["Sr", 0.9015, 0.1066, 0.9432], ["Al", 0.5769, 0.0008, 0.6973], ["O", 0.6912, 0.0258, 0.4841], ["Sr", 0.7621, 0.4701, 0.8863], ["O", 0.8757, 0.375, 0.4806], ["O", 0.7758, 0.3149, 0.6779], ["N", 0.1239, 0.6136, 0.3885], ["Sr", 0.4408, 0.3227, 0.5515], ["Sr", 0.0757, 0.2941, 0.8657], ["Sr", 0.8828, 0.4603, 0.5476], ["Sr", 0.5948, 0.276, 0.6459], ["Sr", 0.9277, 0.0698, 0.5908], ["Sr", 0.9801, 0.0259, 0.6831], ["O", 0.1698, 0.942, 0.8255], ["Sr", 0.6611, 0.8899, 0.7684], ["N", 0.2339, 0.7537, 0.5017], ["Sr", 0.3537, 0.7634, 0.9223], ["O", 0.1719, 0.6398, 0.9656], ["Sr", 0.7528, 0.1911, 0.7358], ["O", 0.7172, 0.3942, 0.7638], ["O", 0.5637, 0.7139, 0.7999], ["N", 0.3644, 0.3316, 0.3984], ["O", 0.5875, 0.3891, 0.8641], ["O", 0.856, 0.7194, 0.5184], ["N", 0.5782, 0.5686, 0.6782], ["N", 0.3726, 0.7805, 0.8507], ["O", 0.9823, 0.0044, 0.4156], ["O", 0.0472, 0.7403, 0.4542], ["O", 0.0225, 0.105, 0.896], ["O", 0.3261, 0.7155, 0.7743], ["N", 0.7313, 0.9853, 0.7065], ["O", 0.0929, 0.0645, 0.484], ["Sr", 0.1949, 0.5663, 0.7996], ["Al", 0.0156, 0.602, 0.8713], ["N", 0.503, 0.7256, 0.4817], ["Sr", 0.3268, 0.0299, 0.6673], ["N", 0.9152, 0.5464, 0.6033], ["O", 0.2823, 0.6727, 0.6155], ["Sr", 0.7616, 0.0056, 0.4273], ["O", 0.166, 0.4205, 0.636], ["Sr", 0.0724, 0.2654, 0.5119], ["O", 0.3349, 0.5243, 0.5332], ["N", 0.8928, 0.1512, 0.7893], ["O", 0.0346, 0.1543, 0.6367], ["Sr", 0.5123, 0.972, 0.5905], ["N", 0.1262, 0.1164, 0.9736], ["O", 0.1604, 0.0819, 0.7232], ["Sr", 0.7494, 0.4928, 0.7095], ["Sr", 0.1458, 0.6275, 0.676], ["Al", 0.2101, 0.8172, 0.8528], ["N", 0.6361, 0.7665, 0.5909], ["Al", 0.0818, 0.1013, 0.4404], ["N", 0.2928, 0.244, 0.8611], ["Sr", 0.9716, 0.9865, 0.8488], ["O", 0.665, 0.6662, 0.8777], ["Sr", 0.7345, 0.8358, 0.6557], ["Sr", 0.9053, 0.3837, 0.795], ["N", 0.9234, 0.3099, 0.9673], ["Al", 0.9041, 0.3312, 0.4371], ["O", 0.527, 0.9419, 0.6577], ["Sr", 0.1474, 0.8573, 0.6173], ["Sr", 0.4559, 0.5728, 0.7439], ["O", 0.9111, 0.5373, 0.8414], ["N", 0.3627, 0.934, 0.9707], ["N", 0.6251, 0.1123, 0.7872], ["Sr", 0.0551, 0.8122, 0.9406], ["Sr", 0.98, 0.7806, 0.4008], ["Al", 0.474, 0.0807, 0.7712], ["Sr", 0.3124, 0.2362, 0.7225], ["Sr", 0.2688, 0.8948, 0.7412], ["Sr", 0.2329, 0.0104, 0.5424], ["O", 0.2413, 0.5625, 0.4624], ["Sr", 0.4645, 0.2689, 0.8972], ["O", 0.5329, 0.3009, 0.4907], ["Al", 0.1991, 0.7163, 0.4546], ["O", 0.4463, 0.9459, 0.3998], ["Sr", 0.788, 0.709, 0.8294], ["Al", 0.7583, 0.0815, 0.8125], ["Sr", 0.0085, 0.5061, 0.9477], ["O", 0.9467, 0.4662, 0.4129], ["O", 0.5363, 0.5128, 0.4138], ["Sr", 0.9569, 0.3586, 0.6422], ["Sr", 0.6651, 0.818, 0.5153], ["O", 0.457, 0.053, 0.9059], ["Sr", 0.4932, 0.5744, 0.8469], ["Sr", 0.9326, 0.5861, 0.476], ["O", 0.3521, 0.9534, 0.4662], ["O", 0.629, 0.1086, 0.3851], ["Sr", 0.74, 0.5059, 0.3969], ["N", 0.6188, 0.0732, 0.9717], ["Sr", 0.521, 0.7466, 0.4199], ["Sr", 0.1471, 0.5342, 0.5862], ["Al", 0.312, 0.9521, 0.4221], ["Sr", 0.1164, 0.129, 0.7824], ["Sr", 0.4265, 0.6906, 0.5648], ["Sr", 0.376, 0.4576, 0.6504], ["N", 0.8575, 0.8849, 0.9748], ["N", 0.2044, 0.0792, 0.4043], ["N", 0.4554, 0.0475, 0.7241], ["Sr", 0.5861, 0.8748, 0.869], ["O", 0.0411, 0.2524, 0.4395], ["Sr", 0.5542, 0.2651, 0.4298], ["Al", 0.5053, 0.9854, 0.9453], ["O", 0.908, 0.2482, 0.5531], ["Al", 0.2979, 0.3068, 0.8155], ["O", 0.1904, 0.8679, 0.8971], ["O", 0.3764, 0.4451, 0.8051], ["O", 0.2302, 0.8361, 0.6801], ["O", 0.0471, 0.9213, 0.5635], ["Al", 0.3817, 0.8243, 0.4946], ["N", 0.7512, 0.7618, 0.4078], ["O", 0.9403, 0.6803, 0.9056], ["O", 0.4278, 0.8994, 0.5341], ["N", 0.7712, 0.2802, 0.4151], ["O", 0.7687, 0.5044, 0.9481], ["O", 0.2427, 0.2234, 0.5506], ["O", 0.2628, 0.7969, 0.4171], ["Sr", 0.2209, 0.219, 0.6138], ["O", 0.0832, 0.52, 0.5215], ["O", 0.9234, 0.8971, 0.6348], ["O", 0.3123, 0.5635, 0.7016], ["O", 0.1123, 0.6943, 0.8468], ["N", 0.3609, 0.1883, 0.7864], ["Sr", 0.1756, 0.4238, 0.4214], ["O", 0.5571, 0.8437, 0.9326], ["Sr", 0.219, 0.0793, 0.9153], ["O", 0.2948, 0.0037, 0.6056], ["Al", 0.219, 0.5879, 0.509], ["O", 0.3852, 0.2425, 0.6617], ["O", 0.1435, 0.3415, 0.8034], ["Sr", 0.6714, 0.5602, 0.6179], ["Sr", 0.4584, 0.5133, 0.4769], ["O", 0.5736, 0.1426, 0.557], ["Sr", 0.3547, 0.0445, 0.8401], ["Sr", 0.7358, 0.7165, 0.9379], ["O", 0.5251, 0.415, 0.6034], ["Sr", 0.5715, 0.3184, 0.8039], ["Sr", 0.7349, 0.213, 0.5147], ["Sr", 0.0203, 0.8656, 0.5039], ["O", 0.4419, 0.9332, 0.7898], ["Sr", 0.8737, 0.7554, 0.5815], ["Al", 0.4212, 0.7853, 0.8042], ["O", 0.0774, 0.4805, 0.8921], ["Sr", 0.4243, 0.7363, 0.6618], ["N", 0.8791, 0.1914, 0.8265]]}, "definitions": "The barrier for holes is the channel's valence edge less the insulator's, and that for electrons is the insulator's conduction edge less the channel's. By our own rule, the glass's valence edge passes over one filled level for every 20 anions, which in oxides usually puts it 0.2 to 0.7 eV under the highest, and with nitrogen can put it further. Its conduction edge passes over up to as many empty levels that are spread over fewer than ten atoms.", "notes_on_the_results": {"why_null": "Most of this design's stacks have no gap, so charge can cross their interfaces and pin the line-up. The mean barriers are left null, as are those of each stack with no gap."}, "run_times": ["r²SCAN and HSE06 on the channel's crystal in our DFT code (8 atoms): 46 s on 16 vCPUs (Intel Xeon).", "melt, quench and vibrations of the glass with PET-MAD, 6 runs (108 atoms): 1,659 to 2,059 s each on 4 vCPUs (AMD EPYC).", "r²SCAN relaxation of the glass in our DFT code, 5 runs (108 atoms): 147 to 1,600 s each on 16 vCPUs (AMD EPYC, Intel Xeon).", "levels of the glass in our DFT code, once with HSE06 and twice with dielectric-dependent PBE0, 5 runs (108 atoms): 513 to 756 s each on 16 vCPUs (Intel Xeon).", "r²SCAN relaxation of the glass in our DFT code, with no result: 1,129 s on 16 vCPUs (Intel Xeon).", "melt and quench of the insulator on the channel with PET-MAD, 10 runs (235 atoms): 746 to 1,341 s each on 16 vCPUs (AMD EPYC, Intel Xeon).", "r²SCAN relaxation of the stack in our DFT code, 10 runs (235 atoms): 489 to 1,813 s each on 16 vCPUs (AMD EPYC, Intel Xeon)."]}